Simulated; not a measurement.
{"material": "amorphous Si₀.₈Be₀.₂O₁.₈ on GaAs", "family": "amorphous insulators on silicon, germanium and other cubic channels", "design": {"channel": "GaAs", "host": "Si", "guest": "Be", "share": 0.2, "nitrogen": 0}, "what": "one periodic stack of amorphous Si₀.₈Be₀.₂O₁.₈ and GaAs(001), with two interfaces", "formula": "Be11Ga48As40O111Si44", "method": "A stack is periodic, with two abrupt interfaces on GaAs(001), and has no native oxide, interlayer, hydrogen or fixed charge. Both of the channel's faces end in Ga. The insulator has just enough extra anions to take the electrons of the faces' cut bonds. The insulator was melted and quenched between the faces by the learned potential PET-MAD, with every mass set to 25 u, under restraints that keep the channel whole, its back bonds free of anions, the anions apart and the film unpolarised. Then r²SCAN relaxed it for up to about eight steps at one k-point, with the channel's inner planes held, and lined up the two sides by the potentials at their atoms. The insulator's edges are medians over 6 cells of the glass alone, which PET-MAD quenched and r²SCAN relaxed. They are from PBE0 with 1/ε∞ of exact exchange, in one snapshot of PET-MAD's zero-point and 300 K vibrations. The channel's edges are HSE06's at r²SCAN's lattice, with the valence edge raised as spin–orbit coupling raises r²SCAN's. The code is our DFT code, but for the channel's lattice and spin–orbit shift and the glass's ε∞, which are VASP's.", "check_against_measurements": {"summary": "This method failed its check, against internal photoemission from one group on 12 channels and photoemission from seven groups on silicon. Between channels, a change in the insulator's conduction edge over the channel's valence edge was 0.68 eV off (root mean square), where 0.5 was allowed and predicting no change gives 0.70. A change of insulator was 0.69 eV off for electrons, against 0.64, and 0.87 for holes, against 0.92. Without silica, both were about twice as far off as predicting no change. Against internal photoemission, the conduction edges of insulators other than silica lay 0.5 eV too low on silicon, on average, and 0.5 eV too high on germanium. Barriers for holes were 0.7 eV too high on average, and Al₂O₃'s and HfO₂'s on silicon 0.9 to 2.3 eV too high. Nine of the alloy channels weren't compared, SiGe among them. The channel's gap, which the barrier for electrons subtracts, is unchecked, as are the density, the permittivity and the bonds.", "properties": {}}, "caveats": ["The potential feels no long-range field, and it sets where the ions near the interface end up, and so the interface's dipole. Melting eight pairs again in r²SCAN moved their mean barriers by up to 0.7 eV, and the standard errors leave that out.", "A stack has a gap if r²SCAN gives it over 0.3 eV at its one k-point. The others are averaged in, and the mean is unsound if they are the majority.", "By our own rule, a cell is partly crystallised if its cations' strongest Bragg peak is over half a perfect crystal's. Glassy ones have 0.15 to 0.4 of it, and some lie between.", "The hybrid's gaps of these glasses can miss those of real films by about 2 eV either way. Silica's is 9.9 eV against a measured 8.9 (Afanas'ev and Stesmans, 2000)."], "this_stack": {"electron_barrier_ev": 5.059, "hole_barrier_ev": 3.001, "r2scan_gap_at_one_k_point_ev": 0.059}, "mean_of_all_stacks": {"electron_barrier_ev": 4.207, "hole_barrier_ev": 3.854, "percent_with_a_gap": 90.0}, "partly_crystallised": false, "strongest_bragg_peak_of_the_cations": 0.14, "mean_atom_of_the_channel_faces": {"bonds_to_insulator_anions": 1.688, "bonds_to_insulator_cations": 0.0, "bonds_along_the_face": 0.125, "share_with_under_four_bonds": 0.188}, "largest_force_left_ev_angstrom": 0.117, "quench_ps": 13.8, "structure_from_learned_potential": {"lattice_angstrom": [[11.336, 0.0, 0.0], [0.0, 11.336, 0.0], [0.0, 0.0, 34.0]], "sites_fractional": [["Ga", 0.0237, 0.0044, 0.4126], ["Ga", 0.2494, 0.2981, 0.4187], ["Ga", 0.9598, 0.4896, 0.4216], ["Ga", 0.301, 0.7894, 0.4158], ["Ga", 0.4513, 0.9503, 0.4203], ["Ga", 0.7831, 0.2518, 0.4209], ["Ga", 0.4855, 0.4598, 0.4148], ["Ga", 0.7301, 0.7443, 0.4113], ["As", 0.1151, 0.3954, 0.374], ["As", 0.3668, 0.1304, 0.3825], ["As", 0.1434, 0.8746, 0.3731], ["As", 0.3835, 0.6201, 0.3766], ["As", 0.6336, 0.3579, 0.377], ["As", 0.8857, 0.1246, 0.3735], ["As", 0.6136, 0.882, 0.3737], ["As", 0.8797, 0.6347, 0.3748], ["Ga", 0.0047, 0.2547, 0.3333], ["Ga", 0.2565, 0.0093, 0.3344], ["Ga", 0.0081, 0.7545, 0.334], ["Ga", 0.2523, 0.5063, 0.3337], ["Ga", 0.4976, 0.2435, 0.3365], ["Ga", 0.7518, 0.0016, 0.3344], ["Ga", 0.5006, 0.7467, 0.3331], ["Ga", 0.7503, 0.4997, 0.336], ["As", 0.125, 0.125, 0.2917], ["As", 0.375, 0.375, 0.2917], ["As", 0.125, 0.625, 0.2917], ["As", 0.375, 0.875, 0.2917], ["As", 0.625, 0.125, 0.2917], ["As", 0.875, 0.375, 0.2917], ["As", 0.625, 0.625, 0.2917], ["As", 0.875, 0.875, 0.2917], ["Ga", 0.0, 0.0, 0.2501], ["Ga", 0.25, 0.25, 0.2501], ["Ga", 0.0, 0.5, 0.2501], ["Ga", 0.25, 0.75, 0.2501], ["Ga", 0.5, 0.0, 0.2501], ["Ga", 0.75, 0.25, 0.2501], ["Ga", 0.5, 0.5, 0.2501], ["Ga", 0.75, 0.75, 0.2501], ["As", 0.125, 0.375, 0.2084], ["As", 0.375, 0.125, 0.2084], ["As", 0.125, 0.875, 0.2084], ["As", 0.375, 0.625, 0.2084], ["As", 0.625, 0.375, 0.2084], ["As", 0.875, 0.125, 0.2084], ["As", 0.625, 0.875, 0.2084], ["As", 0.875, 0.625, 0.2084], ["Ga", 0.0, 0.25, 0.1667], ["Ga", 0.25, 0.0, 0.1667], ["Ga", 0.0, 0.75, 0.1667], ["Ga", 0.25, 0.5, 0.1667], ["Ga", 0.5, 0.25, 0.1667], ["Ga", 0.75, 0.0, 0.1667], ["Ga", 0.5, 0.75, 0.1667], ["Ga", 0.75, 0.5, 0.1667], ["As", 0.125, 0.125, 0.125], ["As", 0.375, 0.375, 0.125], ["As", 0.125, 0.625, 0.125], ["As", 0.375, 0.875, 0.125], ["As", 0.625, 0.125, 0.125], ["As", 0.875, 0.375, 0.125], ["As", 0.625, 0.625, 0.125], ["As", 0.875, 0.875, 0.125], ["Ga", 0.996, 0.0033, 0.0816], ["Ga", 0.2481, 0.254, 0.0827], ["Ga", 0.0012, 0.5031, 0.0855], ["Ga", 0.2447, 0.7512, 0.0846], ["Ga", 0.4958, 0.007, 0.0838], ["Ga", 0.7521, 0.2489, 0.0822], ["Ga", 0.5059, 0.4995, 0.0862], ["Ga", 0.7529, 0.7466, 0.0851], ["As", 0.135, 0.4015, 0.0423], ["As", 0.3696, 0.13, 0.0404], ["As", 0.1212, 0.8718, 0.0412], ["As", 0.3892, 0.6369, 0.0468], ["As", 0.622, 0.3779, 0.0438], ["As", 0.8895, 0.1416, 0.0349], ["As", 0.6316, 0.8763, 0.045], ["As", 0.8821, 0.6273, 0.0434], ["Ga", 0.0205, 0.3046, 0.9923], ["Ga", 0.25, 0.9936, 0.0002], ["Ga", 0.9941, 0.7527, 0.9985], ["Ga", 0.2866, 0.5176, 0.0012], ["Ga", 0.4774, 0.2747, 0.0007], ["Ga", 0.7289, 0.0249, 0.008], ["Ga", 0.4625, 0.8049, 0.0096], ["Ga", 0.7638, 0.4927, 0.0062], ["O", 0.1896, 0.197, 0.5149], ["O", 0.0284, 0.999, 0.6839], ["O", 0.0905, 0.3951, 0.5326], ["O", 0.4607, 0.4102, 0.703], ["O", 0.8797, 0.3943, 0.9755], ["Si", 0.0062, 0.5478, 0.8721], ["O", 0.0981, 0.9053, 0.7495], ["O", 0.1161, 0.3352, 0.7815], ["O", 0.6504, 0.5518, 0.8266], ["O", 0.2935, 0.6126, 0.9579], ["O", 0.6355, 0.8558, 0.5326], ["O", 0.3277, 0.8502, 0.8552], ["O", 0.0199, 0.5395, 0.471], ["Si", 0.8324, 0.1234, 0.5006], ["Si", 0.36, 0.0768, 0.667], ["O", 0.7851, 0.3181, 0.6383], ["O", 0.9317, 0.5651, 0.5445], ["O", 0.5207, 0.9533, 0.4692], ["O", 0.5894, 0.5895, 0.7261], ["Si", 0.1985, 0.2473, 0.7541], ["O", 0.5222, 0.9486, 0.8777], ["Be", 0.1295, 0.4437, 0.487], ["O", 0.3501, 0.5927, 0.8812], ["O", 0.5969, 0.2655, 0.9658], ["Si", 0.1522, 0.364, 0.8261], ["Be", 0.275, 0.6647, 0.7347], ["O", 0.2141, 0.0688, 0.8973], ["O", 0.6381, 0.3022, 0.5796], ["O", 0.2786, 0.3451, 0.5747], ["Si", 0.1829, 0.0737, 0.5961], ["Si", 0.0873, 0.7767, 0.7691], ["Si", 0.3877, 0.8888, 0.7314], ["O", 0.3974, 0.2131, 0.6718], ["Si", 0.2401, 0.6612, 0.4987], ["O", 0.837, 0.2188, 0.7081], ["O", 0.9261, 0.6035, 0.8378], ["Si", 0.6527, 0.5609, 0.9297], ["O", 0.6826, 0.0653, 0.7363], ["O", 0.8664, 0.3747, 0.4374], ["O", 0.546, 0.7208, 0.478], ["O", 0.2975, 0.0562, 0.5699], ["Si", 0.6554, 0.6753, 0.8486], ["O", 0.2079, 0.017, 0.821], ["Si", 0.6435, 0.1683, 0.5672], ["O", 0.7562, 0.1523, 0.4617], ["Si", 0.66, 0.9329, 0.7175], ["Si", 0.4153, 0.5966, 0.5563], ["O", 0.6144, 0.0377, 0.9715], ["Si", 0.351, 0.4578, 0.8665], ["O", 0.3441, 0.0106, 0.7089], ["O", 0.1288, 0.0441, 0.9693], ["O", 0.1279, 0.3239, 0.4591], ["Si", 0.7195, 0.5763, 0.7058], ["O", 0.5891, 0.8595, 0.6065], ["Si", 0.8557, 0.4067, 0.9268], ["O", 0.2362, 0.7475, 0.4616], ["O", 0.7293, 0.8442, 0.4613], ["O", 0.3606, 0.5698, 0.7489], ["O", 0.3638, 0.8933, 0.9834], ["O", 0.9173, 0.0448, 0.7506], ["O", 0.3515, 0.1916, 0.9409], ["O", 0.7066, 0.6006, 0.9716], ["O", 0.5725, 0.1543, 0.9], ["Be", 0.3948, 0.4643, 0.4875], ["O", 0.1578, 0.7922, 0.8109], ["O", 0.6677, 0.9547, 0.6706], ["O", 0.0907, 0.9711, 0.6049], ["Si", 0.6254, 0.5974, 0.4772], ["O", 0.6754, 0.3282, 0.8332], ["Si", 0.5809, 0.429, 0.8206], ["Si", 0.8744, 0.1564, 0.9006], ["Si", 0.4803, 0.5051, 0.7388], ["O", 0.1374, 0.3065, 0.9546], ["O", 0.9277, 0.5168, 0.9106], ["Si", 0.5961, 0.9801, 0.6307], ["Si", 0.9864, 0.6344, 0.5069], ["O", 0.2694, 0.4447, 0.8284], ["O", 0.7412, 0.4287, 0.7091], ["O", 0.5103, 0.5511, 0.9357], ["O", 0.7548, 0.7583, 0.8288], ["Be", 0.1011, 0.9887, 0.6488], ["O", 0.7615, 0.5001, 0.5918], ["Si", 0.6285, 0.7715, 0.5721], ["Si", 0.6355, 0.1498, 0.9421], ["O", 0.7601, 0.8516, 0.735], ["O", 0.2524, 0.5205, 0.4853], ["O", 0.9355, 0.8863, 0.4345], ["Si", 0.2683, 0.1423, 0.8264], ["Si", 0.5269, 0.082, 0.8624], ["Be", 0.0401, 0.4918, 0.5639], ["O", 0.9085, 0.7469, 0.4951], ["O", 0.4593, 0.014, 0.6409], ["O", 0.1232, 0.1365, 0.7398], ["O", 0.8138, 0.1475, 0.8581], ["O", 0.7611, 0.149, 0.5399], ["O", 0.8198, 0.6273, 0.7342], ["Si", 0.453, 0.824, 0.874], ["O", 0.5263, 0.4246, 0.7775], ["Si", 0.2636, 0.8866, 0.8144], ["Si", 0.3489, 0.3416, 0.6847], ["O", 0.9811, 0.0675, 0.9091], ["Si", 0.1678, 0.2856, 0.5524], ["O", 0.1093, 0.0969, 0.4471], ["O", 0.5254, 0.126, 0.5446], ["Be", 0.3255, 0.1288, 0.9025], ["Si", 0.8957, 0.7406, 0.8299], ["Si", 0.0432, 0.0219, 0.7293], ["Si", 0.2763, 0.3117, 0.9439], ["Si", 0.0274, 0.7723, 0.9055], ["O", 0.7165, 0.4328, 0.9203], ["Be", 0.7251, 0.3763, 0.6009], ["O", 0.1389, 0.6691, 0.7461], ["O", 0.2978, 0.3856, 0.9041], ["O", 0.3035, 0.1991, 0.7844], ["O", 0.7253, 0.6164, 0.6612], ["O", 0.3242, 0.7762, 0.7148], ["O", 0.659, 0.0836, 0.6063], ["Si", 0.806, 0.1287, 0.7442], ["Si", 0.7233, 0.1977, 0.8247], ["Si", 0.2524, 0.456, 0.6055], ["O", 0.3396, 0.6932, 0.5303], ["Si", 0.0896, 0.1967, 0.48], ["O", 0.3431, 0.5623, 0.5961], ["Si", 0.3935, 0.6308, 0.9246], ["O", 0.4384, 0.7664, 0.918], ["Si", 0.8685, 0.8693, 0.4752], ["O", 0.943, 0.8126, 0.8685], ["O", 0.3515, 0.3755, 0.9815], ["O", 0.7906, 0.2044, 0.784], ["Si", 0.5996, 0.8496, 0.487], ["O", 0.1163, 0.4937, 0.6003], ["O", 0.0907, 0.6507, 0.8904], ["O", 0.8695, 0.9828, 0.5027], ["O", 0.959, 0.7497, 0.9477], ["O", 0.5217, 0.5024, 0.4655], ["O", 0.9137, 0.2921, 0.9075], ["O", 0.5301, 0.8897, 0.7301], ["O", 0.4351, 0.4823, 0.5302], ["O", 0.2837, 0.4101, 0.6496], ["O", 0.9594, 0.1931, 0.4991], ["O", 0.6973, 0.6066, 0.4356], ["O", 0.5306, 0.741, 0.8459], ["Be", 0.7807, 0.5768, 0.5538], ["O", 0.609, 0.1079, 0.8253], ["O", 0.7773, 0.1373, 0.9353], ["O", 0.3883, 0.1321, 0.8573], ["Be", 0.7462, 0.6094, 0.6176], ["O", 0.2298, 0.0748, 0.6447], ["O", 0.1131, 0.1963, 0.5854], ["Be", 0.8305, 0.7502, 0.7472], ["O", 0.6846, 0.6538, 0.8953], ["O", 0.7514, 0.7064, 0.5824], ["Si", 0.7836, 0.3233, 0.6831], ["O", 0.1815, 0.2374, 0.8471], ["O", 0.3737, 0.3693, 0.4426], ["O", 0.9427, 0.7703, 0.7847], ["O", 0.4817, 0.4151, 0.8553], ["O", 0.7068, 0.5788, 0.5142], ["Be", 0.4072, 0.0942, 0.5533], ["O", 0.5302, 0.6694, 0.5698], ["O", 0.2509, 0.3218, 0.719], ["O", 0.1176, 0.8761, 0.9151], ["O", 0.3568, 0.8988, 0.7792], ["O", 0.1153, 0.6741, 0.522], ["Si", 0.1105, 0.0176, 0.9226], ["O", 0.0585, 0.429, 0.8542]]}, "structure_after_r2scan": {"lattice_angstrom": [[11.336, 0.0, 0.0], [0.0, 11.336, 0.0], [0.0, 0.0, 34.0]], "sites_fractional": [["Ga", 0.017, 0.996, 0.413], ["Ga", 0.2363, 0.2842, 0.4169], ["Ga", 0.9615, 0.4783, 0.421], ["Ga", 0.2967, 0.7811, 0.4166], ["Ga", 0.4502, 0.9442, 0.4207], ["Ga", 0.7768, 0.2424, 0.4216], ["Ga", 0.4752, 0.4507, 0.4142], ["Ga", 0.7245, 0.7335, 0.4118], ["As", 0.1102, 0.3892, 0.3721], ["As", 0.3634, 0.1226, 0.3816], ["As", 0.1393, 0.87, 0.373], ["As", 0.3798, 0.6163, 0.3763], ["As", 0.6306, 0.3544, 0.3772], ["As", 0.8823, 0.1185, 0.3731], ["As", 0.6128, 0.8771, 0.3741], ["As", 0.8779, 0.628, 0.3757], ["Ga", 0.999, 0.2495, 0.333], ["Ga", 0.2536, 0.0042, 0.3341], ["Ga", 0.0038, 0.7499, 0.3345], ["Ga", 0.2495, 0.5028, 0.3336], ["Ga", 0.4955, 0.2405, 0.3367], ["Ga", 0.7485, 0.998, 0.3343], ["Ga", 0.4977, 0.7443, 0.3335], ["Ga", 0.748, 0.4963, 0.3366], ["As", 0.125, 0.125, 0.2917], ["As", 0.375, 0.375, 0.2917], ["As", 0.125, 0.625, 0.2917], ["As", 0.375, 0.875, 0.2917], ["As", 0.625, 0.125, 0.2917], ["As", 0.875, 0.375, 0.2917], ["As", 0.625, 0.625, 0.2917], ["As", 0.875, 0.875, 0.2917], ["Ga", 0.0, 0.0, 0.2501], ["Ga", 0.25, 0.25, 0.2501], ["Ga", 0.0, 0.5, 0.2501], ["Ga", 0.25, 0.75, 0.2501], ["Ga", 0.5, 0.0, 0.2501], ["Ga", 0.75, 0.25, 0.2501], ["Ga", 0.5, 0.5, 0.2501], ["Ga", 0.75, 0.75, 0.2501], ["As", 0.125, 0.375, 0.2084], ["As", 0.375, 0.125, 0.2084], ["As", 0.125, 0.875, 0.2084], ["As", 0.375, 0.625, 0.2084], ["As", 0.625, 0.375, 0.2084], ["As", 0.875, 0.125, 0.2084], ["As", 0.625, 0.875, 0.2084], ["As", 0.875, 0.625, 0.2084], ["Ga", 0.0, 0.25, 0.1667], ["Ga", 0.25, 0.0, 0.1667], ["Ga", 0.0, 0.75, 0.1667], ["Ga", 0.25, 0.5, 0.1667], ["Ga", 0.5, 0.25, 0.1667], ["Ga", 0.75, 0.0, 0.1667], ["Ga", 0.5, 0.75, 0.1667], ["Ga", 0.75, 0.5, 0.1667], ["As", 0.125, 0.125, 0.125], ["As", 0.375, 0.375, 0.125], ["As", 0.125, 0.625, 0.125], ["As", 0.375, 0.875, 0.125], ["As", 0.625, 0.125, 0.125], ["As", 0.875, 0.375, 0.125], ["As", 0.625, 0.625, 0.125], ["As", 0.875, 0.875, 0.125], ["Ga", 0.9955, 0.0024, 0.0809], ["Ga", 0.2474, 0.2533, 0.0825], ["Ga", 0.0001, 0.5038, 0.085], ["Ga", 0.2446, 0.7504, 0.0839], ["Ga", 0.4939, 0.0069, 0.0836], ["Ga", 0.7508, 0.2492, 0.0817], ["Ga", 0.5043, 0.5008, 0.0853], ["Ga", 0.7523, 0.7463, 0.0848], ["As", 0.1302, 0.3967, 0.0418], ["As", 0.3652, 0.1262, 0.0397], ["As", 0.1187, 0.8691, 0.0402], ["As", 0.3853, 0.634, 0.0447], ["As", 0.6178, 0.375, 0.0429], ["As", 0.8852, 0.1389, 0.034], ["As", 0.6246, 0.8715, 0.0447], ["As", 0.878, 0.6252, 0.0421], ["Ga", 0.0118, 0.2977, 0.9925], ["Ga", 0.2449, 0.9917, 0.9978], ["Ga", 0.99, 0.7504, 0.997], ["Ga", 0.2785, 0.5097, 0.0006], ["Ga", 0.4727, 0.2702, 1.0], ["Ga", 0.7228, 0.0205, 0.0079], ["Ga", 0.4574, 0.803, 0.0072], ["Ga", 0.7577, 0.4906, 0.0051], ["O", 0.1873, 0.1872, 0.5134], ["O", 0.0131, 0.9815, 0.6815], ["O", 0.0829, 0.3798, 0.5318], ["O", 0.4433, 0.3862, 0.7024], ["O", 0.8719, 0.3871, 0.9753], ["Si", 0.9942, 0.5379, 0.8716], ["O", 0.0793, 0.8829, 0.7467], ["O", 0.0996, 0.3172, 0.781], ["O", 0.6386, 0.5396, 0.8232], ["O", 0.2815, 0.6024, 0.9568], ["O", 0.6263, 0.8377, 0.5336], ["O", 0.3104, 0.8312, 0.8536], ["O", 0.0192, 0.5282, 0.4702], ["Si", 0.8266, 0.1099, 0.5012], ["Si", 0.3446, 0.0561, 0.6643], ["O", 0.7849, 0.2994, 0.6364], ["O", 0.9232, 0.5504, 0.5423], ["O", 0.5156, 0.9411, 0.4699], ["O", 0.5745, 0.566, 0.7228], ["Si", 0.1794, 0.2249, 0.7544], ["O", 0.5067, 0.9325, 0.8738], ["Be", 0.1249, 0.4306, 0.4872], ["O", 0.3346, 0.5737, 0.8806], ["O", 0.5872, 0.2573, 0.9636], ["Si", 0.1378, 0.3484, 0.8254], ["Be", 0.2569, 0.6449, 0.7337], ["O", 0.2037, 0.0608, 0.8968], ["O", 0.6263, 0.2799, 0.5811], ["O", 0.2678, 0.3327, 0.5755], ["Si", 0.1692, 0.0494, 0.593], ["Si", 0.0694, 0.7565, 0.7679], ["Si", 0.3671, 0.8706, 0.731], ["O", 0.3746, 0.194, 0.6689], ["Si", 0.235, 0.6487, 0.4994], ["O", 0.8105, 0.1882, 0.7055], ["O", 0.9075, 0.5914, 0.8386], ["Si", 0.6406, 0.5491, 0.9285], ["O", 0.6618, 0.0396, 0.7401], ["O", 0.863, 0.366, 0.4351], ["O", 0.5354, 0.7088, 0.4775], ["O", 0.2819, 0.0269, 0.5661], ["Si", 0.64, 0.6613, 0.8464], ["O", 0.1856, 0.9991, 0.8228], ["Si", 0.6366, 0.1457, 0.5691], ["O", 0.753, 0.1392, 0.4614], ["Si", 0.6394, 0.9095, 0.72], ["Si", 0.4045, 0.5842, 0.5592], ["O", 0.6045, 0.03, 0.9726], ["Si", 0.3407, 0.4391, 0.8656], ["O", 0.3299, 0.9899, 0.7061], ["O", 0.1166, 0.0328, 0.9681], ["O", 0.1195, 0.3137, 0.458], ["Si", 0.7057, 0.5509, 0.7035], ["O", 0.5849, 0.8415, 0.6081], ["Si", 0.8464, 0.3966, 0.9268], ["O", 0.2323, 0.733, 0.4615], ["O", 0.7214, 0.83, 0.462], ["O", 0.3465, 0.5518, 0.7466], ["O", 0.3592, 0.8914, 0.981], ["O", 0.8978, 0.0201, 0.7482], ["O", 0.3389, 0.1758, 0.9432], ["O", 0.6952, 0.5933, 0.9698], ["O", 0.5545, 0.1351, 0.9003], ["Be", 0.3898, 0.4597, 0.4914], ["O", 0.1372, 0.7755, 0.8099], ["O", 0.6488, 0.937, 0.6735], ["O", 0.0709, 0.9524, 0.6015], ["Si", 0.6135, 0.5848, 0.4761], ["O", 0.6664, 0.317, 0.8309], ["Si", 0.5697, 0.4159, 0.8188], ["Si", 0.8623, 0.146, 0.8995], ["Si", 0.4653, 0.4839, 0.7371], ["O", 0.1287, 0.2985, 0.955], ["O", 0.9209, 0.5052, 0.9108], ["Si", 0.5871, 0.9627, 0.632], ["Si", 0.9817, 0.6219, 0.5062], ["O", 0.26, 0.4217, 0.8274], ["O", 0.7274, 0.4037, 0.707], ["O", 0.4984, 0.5378, 0.9346], ["O", 0.7387, 0.7473, 0.8275], ["Be", 0.0808, 0.969, 0.6455], ["O", 0.7554, 0.4771, 0.5883], ["Si", 0.6211, 0.7542, 0.5734], ["Si", 0.6232, 0.1382, 0.9415], ["O", 0.7384, 0.825, 0.736], ["O", 0.2496, 0.5071, 0.4863], ["O", 0.9233, 0.8809, 0.4335], ["Si", 0.2471, 0.1245, 0.8282], ["Si", 0.5115, 0.0682, 0.8613], ["Be", 0.0268, 0.4734, 0.5632], ["O", 0.9054, 0.7336, 0.4924], ["O", 0.4487, 0.0004, 0.6379], ["O", 0.1031, 0.1154, 0.7393], ["O", 0.8024, 0.1373, 0.8569], ["O", 0.7527, 0.1341, 0.5401], ["O", 0.8048, 0.6033, 0.732], ["Si", 0.4372, 0.8079, 0.8715], ["O", 0.5116, 0.4072, 0.7762], ["Si", 0.242, 0.8704, 0.8141], ["Si", 0.3293, 0.3209, 0.6845], ["O", 0.9695, 0.0574, 0.9074], ["Si", 0.1613, 0.2706, 0.5521], ["O", 0.1056, 0.0889, 0.4458], ["O", 0.5191, 0.0956, 0.5477], ["Be", 0.3162, 0.1175, 0.9036], ["Si", 0.8792, 0.728, 0.8292], ["Si", 0.0248, 0.0008, 0.7272], ["Si", 0.2678, 0.2991, 0.9445], ["Si", 0.0151, 0.7642, 0.9036], ["O", 0.7075, 0.4223, 0.9197], ["Be", 0.7193, 0.3547, 0.5999], ["O", 0.1223, 0.6477, 0.7457], ["O", 0.2914, 0.3633, 0.903], ["O", 0.2821, 0.1761, 0.7852], ["O", 0.7131, 0.5887, 0.6585], ["O", 0.3043, 0.7575, 0.714], ["O", 0.6581, 0.0625, 0.6081], ["Si", 0.7863, 0.1044, 0.7438], ["Si", 0.7113, 0.1852, 0.8234], ["Si", 0.2364, 0.442, 0.6066], ["O", 0.3339, 0.6805, 0.5312], ["Si", 0.0844, 0.1867, 0.4798], ["O", 0.3255, 0.5502, 0.5973], ["Si", 0.3811, 0.6164, 0.9232], ["O", 0.4255, 0.7515, 0.9156], ["Si", 0.8612, 0.8577, 0.475], ["O", 0.9286, 0.803, 0.8669], ["O", 0.3441, 0.3673, 0.9809], ["O", 0.7782, 0.186, 0.7825], ["Si", 0.592, 0.8351, 0.4881], ["O", 0.1, 0.4764, 0.6], ["O", 0.0783, 0.6428, 0.8886], ["O", 0.863, 0.969, 0.5033], ["O", 0.9494, 0.7431, 0.9466], ["O", 0.5073, 0.4901, 0.4656], ["O", 0.9019, 0.281, 0.9072], ["O", 0.5092, 0.8658, 0.7315], ["O", 0.4306, 0.4709, 0.533], ["O", 0.2642, 0.3955, 0.6507], ["O", 0.9541, 0.1788, 0.4987], ["O", 0.6775, 0.5949, 0.4328], ["O", 0.5134, 0.7235, 0.8433], ["Be", 0.773, 0.5598, 0.5516], ["O", 0.5952, 0.098, 0.825], ["O", 0.764, 0.1246, 0.9335], ["O", 0.3731, 0.1193, 0.857], ["Be", 0.7384, 0.5843, 0.6153], ["O", 0.2165, 0.0479, 0.6411], ["O", 0.1055, 0.1762, 0.5829], ["Be", 0.8121, 0.7246, 0.747], ["O", 0.6696, 0.6392, 0.893], ["O", 0.7433, 0.6851, 0.5811], ["Si", 0.7726, 0.2996, 0.6811], ["O", 0.1603, 0.2222, 0.8473], ["O", 0.3634, 0.3555, 0.4365], ["O", 0.9249, 0.749, 0.7833], ["O", 0.4732, 0.4031, 0.8543], ["O", 0.6996, 0.5652, 0.5115], ["Be", 0.4016, 0.0593, 0.5566], ["O", 0.5199, 0.655, 0.5726], ["O", 0.2339, 0.2974, 0.719], ["O", 0.1062, 0.8677, 0.9125], ["O", 0.331, 0.8863, 0.7778], ["O", 0.1095, 0.6619, 0.5219], ["Si", 0.0985, 0.0082, 0.9213], ["O", 0.0477, 0.4215, 0.8525]]}, "definitions": "The barrier for holes is the channel's valence edge less the insulator's, and that for electrons is the insulator's conduction edge less the channel's. By our own rule, the glass's valence edge passes over one filled level for every 20 anions, which in oxides usually puts it 0.2 to 0.7 eV under the highest, and with nitrogen can put it further. Its conduction edge passes over up to as many empty levels that are spread over fewer than ten atoms.", "run_times": ["r²SCAN and HSE06 on the channel's crystal in our DFT code (8 atoms): 46 s on 16 vCPUs (Intel Xeon).", "melt, quench and vibrations of the glass with PET-MAD, 6 runs (126 atoms): 2,245 to 2,468 s each on 4 vCPUs (AMD EPYC).", "r²SCAN relaxation of the glass in our DFT code, 6 runs (126 atoms): 110 to 371 s each on 16 vCPUs (AMD EPYC).", "levels of the glass in our DFT code, once with HSE06 and twice with dielectric-dependent PBE0, 6 runs (126 atoms): 200 to 376 s each on 16 vCPUs (AMD EPYC, Intel Xeon).", "melt and quench of the insulator on the channel with PET-MAD, 10 runs (254 atoms): 1,290 to 2,238 s each on 16 vCPUs (AMD EPYC).", "r²SCAN relaxation of the stack in our DFT code, 10 runs (254 atoms): 212 to 750 s each on 16 vCPUs (AMD EPYC, Intel Xeon)."]}